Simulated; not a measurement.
{"formula": "TiNb2Ir5", "space_group": "Pbam", "property": "optical response and colour of a metal", "method": {"name": "r²SCAN", "program": "dft", "known_error": "In our tests on 21 metals, its reflectance near 633 nm missed the measured one by 4 percentage points in the median, but by 19 to 28 in copper, TiN and AuAl₂, and in an earlier test by 38 in VN."}, "notes": ["The spectrum is that of independent particles, without local fields or spin–orbit coupling. The free electrons' damping isn't calculated, but taken as 0.1 eV. The transitions between bands are smeared by 0.1 eV, and their lifetimes, which would smooth peaks and dips, are left out.", "A reflectance is a flat surface's at normal incidence, and the colour is that of its mirror reflection in daylight. They and ε are means over polarisations. The film is free-standing and has that mean ε, and the sunlight is AM1.5G. The sphere is far smaller than the wavelength, and a value for a range is a mean over photon energy. The dip is the lowest clear local minimum from 390 to 750 nm, and its place is only rough.", "The lowest plasmon is taken as the first energy at which ε₁ rises through zero with an ε₂ under 2, or under 5 if that zero is sharp. The strongest peak of energy loss can lie far higher. Over 8 eV ε₁ often grazes zero, so the plasmon can be many eV wide, and another zero could have counted. Its energy hasn't been tested against measurement."], "structure": {"cell": {"a": 5.558, "b": 11.042, "c": 3.964}, "sites": [["Ti", "2a", 0, 0, 0], ["Nb", "4h", 0.2077, 0.3634, 0.5], ["Ir", "2c", 0, 0.5, 0], ["Ir", "4g", 0.0272, 0.7523, 0], ["Ir", "4h", 0.2268, 0.1177, 0.5]], "relaxed_in": "r²SCAN", "starting_structure": "a calculated one from the Alexandria database"}, "values": {"unscreened_plasma_energy_of_free_electrons_eV": 3.42, "least_unscreened_plasma_energy_over_polarisations_eV": 2.8, "polarisation_of_plasmon_and_onset": "along c", "lowest_plasmon_eV": 13.68, "interband_onset_eV": null, "reflectance_percent": {"450 nm": 59, "550 nm": 57, "633 nm": 57, "650 nm": 57}, "permittivity_at_633_nm": {"ε1": 11, "ε2": 32}, "dip_in_reflectance": {"wavelength_nm": 560, "reflectance_percent": 57}, "interband_ε2": {"0.5 eV": 72, "0.75 eV": 60, "1 eV": 47, "1.25 eV": 38, "1.5 eV": 35, "2 eV": 32, "3 eV": 30, "5 eV": 14}, "colour_CIELAB": {"L*": 80, "a*": 1, "b*": -2, "C*": 2}, "sunlight_absorbed_by_an_opaque_piece_percent": 40, "daylight_through_a_10_nm_film_percent": 13, "width_of_hyperbolic_range_eV": 0.0, "absorption_of_a_small_sphere_in_water_um2_per_um3": {"400 to 700 nm": 7.4, "700 to 1350 nm": 3.3}, "mean_interband_ε2_from_800_to_2500_nm": 49}, "ground_state": {"method": "r²SCAN", "program": "dft", "energy_above_hull_meV_per_atom": 59, "magnetic_order": "none"}, "notes_on_the_results": {"notes": ["The free electrons' plasma energy is 3.42 eV (3.3 along a, 2.8 along b and 4.0 along c). The plasmon is given for light polarised along c, where the crystal conducts best. That polarisation's ε₁ first rises through zero at 0.68 eV, but with an ε₂ of 65 that is too damped to count as a plasmon. The lowest zero that is sharp, or has little loss, is the plasmon at 13.68 eV.", "For light polarised along c, the ε₂ of the transitions between bands is already over 1 at 0.3 eV, the lowest energy that is looked at, so no onset is given. A clear window, in which it stays under 1 just above the plasmon, is looked for only where the plasmon lies under 5 eV.", "At 633 nm, depending on the polarisation, it reflects 55% along a, 58% along b and 59% along c, a contrast of 4 points.", "The absorption of a small sphere of it in water has no strong, clear peak between 0.5 and 5 eV, but rises to 34 μm² per μm³ by 5 eV. The sphere's plasmon needs ε₁ near −3.5 and a small ε₂.", "From 0.3 eV, the lowest energy that is looked at, to 0.68 eV, ε₁ is negative for one polarisation and positive for another, and that is the widest of several such stretches. But to count as hyperbolic it has to be larger in size than ε₂ in both, and no such range is 0.05 eV wide. Within that stretch it comes nearest at 0.48 eV, where ε is −3.7 + 76i along a, 27 + 87i along b and −27 + 88i along c."]}, "run_times": {"this_property": ["r²SCAN single point with independent-particle optics (16 atoms, 240 k-points, 120-point k-mesh for the optics, 280 bands, k·p interpolation between the k-points): 6.5 min on 4 vCPUs (Intel Xeon)."]}}